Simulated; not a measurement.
{"formula": "AuAsAt", "space_group": "P-1", "property": "electric field gradients and quadrupole couplings", "method": {"name": "r²SCAN+rVV10", "program": "dft", "known_error": "These runs use's own PAW data, which differ from the ground state's."}, "notes": ["The gradients are for atoms at rest. Vzz is the tensor's principal value of largest size. A coupling is the size of eQVzz/h, for the isotope's tabulated quadrupole moment Q (Stone, IAEA, INDC(NDS)-0833, 2021).", "Spin–orbit coupling is left out, which can move the gradients at and beside Au and At. In our tests it moved some heavy elements' by next to nothing, and Bi's in Bi₂Se₃ by over half.", "We haven't compared a gradient at At with measurement, so the known error doesn't cover it.", "The remaining notes are on the crystal's structure and ground state.", "Nearly all the compounds of At from which the hull is built are copies of like elements' compounds, so a missing competing phase is likelier than usual.", "Spin–orbit coupling, left out unless a result names it, is strong in At. In our r²SCAN tests it raised four astatides' formation energies by 0.2 eV per At atom, lowered KAtF₄'s by as much, and narrowed the astatides' gaps by up to 0.9 eV.", "With spin–orbit coupling a gap in r²SCAN+rVV10 is usually too narrow, so it needn't be nearer the real one than the gap without."], "caution": "The crystal's structure or ground state is in some doubt; see the notes after the results.", "structure": {"cell": {"a": 4.24, "b": 4.671, "c": 9.948, "alpha": 79.8, "beta": 80.67, "gamma": 76.9}, "sites": [["Au", "2i", 0.1168, 0.3145, 0.3259], ["As", "2i", 0.2613, 0.6638, 0.4549], ["At", "2i", 0.2891, 0.813, 0.848]], "relaxed_in": "r²SCAN+rVV10", "starting_structure": "a guess, made by putting other elements into another crystal's structure, with its cell estimated from like compounds, by learned potentials and a fit to DFT's volumes"}, "values": {"sites": {"Au": {"Vzz_1e21_V_per_m2": 17.1, "asymmetry": 0.68, "Vzz_axis": "at 67° to its shortest bond (to As)", "isotope": "197Au", "quadrupole_coupling_size_MHz": 226, "highest_NQR_line_MHz": 121}, "As": {"Vzz_1e21_V_per_m2": -9.4, "asymmetry": 0.56, "isotope": "75As", "quadrupole_coupling_size_MHz": 70.7, "highest_NQR_line_MHz": 37.2}, "At": {"Vzz_1e21_V_per_m2": -103, "asymmetry": 0.32}}}, "ground_state": {"method": "r²SCAN+rVV10", "program": "dft", "energy_above_hull_meV_per_atom": 42, "magnetic_order": "none"}, "notes_on_the_results": {"notes": ["By Löwdin's projections in the DFT code, Au's d orbitals hold 9.59 electrons, and dxy + dx²−y² − (dxz + dyz)/2 − dz² is −0.16, with z along the axis of Vzz. These counts move charge from anions to cations, so they compare only between sites with like neighbours, and to about 0.03 electron. A positive imbalance makes Vzz more positive, but uneven p orbitals, which aren't counted, often outweigh it.", "The gradient at Au is less sure than the known error says. Those of linear gold(I) were 11 to 38% too small, and those of square-planar gold(III) up to 1.9 mm/s off, most of all where the measured one is near zero.", "The remaining notes are on the crystal's structure and ground state.", "At its size, the gap in r²SCAN+rVV10 is typically 20 to 40% too narrow, by our tests, and can be under half the real one."]}, "run_times": {"this_property": ["r²SCAN+rVV10 single point with electric field gradients (6 atoms, 224 k-points): 16 s on 4 vCPUs (Intel Xeon).", "r²SCAN+rVV10 single point (6 atoms, 224 k-points): 13 s on 16 vCPUs (Intel Xeon).", "Together these used 4.5 vCPU-minutes."]}}